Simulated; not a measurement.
{"formula": "Ba4HfO6", "space_group": "R-3c", "property": "barrier to an ion's migration", "of": {"ion": "Ba", "charge": 2, "mechanism": "vacancy", "path": "the easiest"}, "method": {"name": "HSE06 in a supercell, on paths from nudged elastic bands in the learned potential PET-MAD", "program": "The DFT code, with UPET 0.3.1 and ASE 3.30 for the paths", "known_error": "In our tests on 21 barriers of charged defects in insulators, nearly all of them vacancies, HSE06 missed the measured one by 0.16 eV on average and was too low in 17, where r²SCAN missed by 0.13 eV."}, "notes": ["The barrier is the least energy, above the lowest form of one isolated vacancy, at which the hops that were found join into an endless path. The energy to make the vacancy, its binding to other defects, and zero-point motion are left out.", "The supercell has 66 atoms and repeats every 10.4 Å, with the crystal's lattice held. The vacancy is made by removing Ba²⁺, against a uniform background charge, so no polaron goes with it. The lattice is r²SCAN's, and HSE06's own could give another barrier. The potential has no notion of charge, so its own energies may be those of another charge.", "The potential's own figures and the size corrections come from structures that the learned potential PET-MAD relaxed and DFT didn't. The potential was trained on r²SCAN, and has no notion of charge.", "Each energy has its own size correction, for the strain between the defect and its periodic copies, which the potential finds in a cell of 198 atoms. By a sum over point charges, the charge's interaction with its copies makes the barrier too high by about 0.6 eV divided by the static permittivity, which wasn't calculated.", "HSE06 samples the supercell's whole zone with one special k-point.", "An element's sites are numbered in the order in which the structure lists them.", "The search follows a limited number of forms and hops, and can miss a lower path.", "Fixed settings of the search for hops, unless a run says otherwise: BFGS relaxes the defect's forms to 0.015 eV/Å or for 150 steps, whichever comes first. Each hop is first relaxed halfway along, in up to 5 of the roomiest ways past the atoms in between. Only hops that may bear on a barrier, and a few more, get a band, by one of those ways. Another way gets one only if its middle lies below that band's top, so a lower way can be missed. A band starts with 5 to 9 images between its ends, and has springs of 1 eV/Å² and the improved tangent. FIRE moves it to 0.3 eV/Å or for 25 steps, and then, with its top image climbing and looser limits for the others, to 0.04 eV/Å or for 80 steps. A band that passes a resting place is split there. A top image that hasn't settled is then moved on its own, by BFGS. A hop is given up if its ends relax to other places, if over 0.12 eV/Å is left on its top image, or if an atom jumps over 2.2 Å between images. In a larger cell BFGS relaxes each form and saddle to 0.01 eV/Å or for 110 steps, with a saddle kept from moving along its unstable mode, or along its band if none is found. It counts as lost there if its fastest atom's distance to one of its 4 nearest neighbours changes by over 0.3 Å. Any band still running 120 minutes into the search is stopped, and so is any relaxation at 180 minutes.", "Fixed settings of the denser bands in PET-MAD: up to 12 hops that still have no saddle, and may decide the easiest path or the barrier that was asked for, get such bands from two starts, and keep the lower. Those have 7 to 35 images between their ends, whatever number the run has set, and springs of 5 eV/Å². FIRE moves them whole for up to 250 steps, and only then do their top images climb, by BFGS. They are given up 220 minutes into the search, and in this potential the search's other two limits on time are 180 minutes longer than usual.", "Fixed settings of DFT's correction of a hop: it takes up to 10 quasi-Newton steps, which start from the potential's force constants and move no atom over 0.2 Å. They end once the next is predicted to change the energy by under 0.02 eV, or 0.06 after the last that is allowed, and that change is added. A saddle whose first forces reach 0.15 eV/Å (rms) is also tested by a step off it, if any step is left. HSE06 takes its own such steps after the semilocal functional's, from that one's geometry and force constants wherever it has settled the cell.", "The values leave out spin–orbit coupling.", "The remaining notes are on the crystal's structure and ground state.", "The gap in r²SCAN is typically 20 to 30% too narrow, by our tests."], "structure": {"cell": {"a": 10.391, "c": 12.909}, "sites": [["Ba", "6a", 0, 0, 0.25], ["Ba", "18e", 0.3612, 0, 0.25], ["Hf", "6b", 0, 0, 0], ["O", "36f", 0.0229, 0.1762, 0.4043]], "relaxed_in": "r²SCAN", "starting_structure": "a calculated one from the Alexandria database"}, "values": {"barrier_eV": 1.77, "path_crosses_the_crystal": "in all three directions", "hops_calculated_in_DFT": [{"between": "Ba1 and Ba2", "length_Å": 3.96, "saddle_above_the_lowest_form_eV": 1.77}], "neighbours_of_the_moving_ion": {"at_the_limiting_saddle": "4 O at 2.48 to 2.68 Å, 1 more O at 3.24 Å and 2 Hf at 3.26 to 3.42 Å", "nearest_other_atom_there": "O at 3.29 Å", "nearest_O_there_had_they_not_moved": "2.27 to 2.71 Å", "nearest_O_when_it_is_on_its_lattice_site": "8 at 2.81 to 2.96 Å"}, "size_correction_in_the_barrier_eV": 0.1, "by_the_learned_potential_alone": {"barrier_eV": 1.62, "energies_along_the_limiting_hop_without_size_correction_eV": [0.0, 0.16, 0.75, 1.15, 1.13, 1.2, 1.4, 1.52, 1.36], "limiting_hop_bows_by_Å": 0.7}}, "ground_state": {"method": "r²SCAN", "program": "dft", "energy_above_hull_meV_per_atom": 58, "magnetic_order": "none"}, "notes_on_the_results": {"notes": ["As the potential relaxes it, without DFT, the vacancy is lowest at Ba1. It is 1.43 eV higher at Ba2.", "For comparison, r²SCAN by the DFT code puts the limiting saddle 1.85 eV above the same form of the vacancy, with the same correction for the cell's size, where HSE06 has 1.77.", "On the vacancy as r²SCAN had relaxed it, HSE06 found forces of 0.05 eV/Å (rms), for which the change from relaxing, under 0.02 eV, was only estimated. On the saddle as r²SCAN had relaxed it, HSE06 found forces of 0.06 eV/Å (rms), and took 1 step, which moved atoms by up to 0.05 Å.", "Of 6 candidate hops, the potential has a finished band for 3. With no correction for the cell's size, it has the limiting hop's top at 1.52 eV. The lowest hop that this calculation left to the potential is one from Ba1 to Ba2, of 3.75 Å along a, with its top at 1.61 eV. Those with no finished band include one from Ba2 to Ba2, of 3.96 Å, whose roughly relaxed middle lies at 2.71 eV.", "In the supercell the potential has 1.52 eV for the saddle that limits its own easiest path, and on the same structures, with no atom moved, a second potential, PET-OMat, has 1.75 eV."]}, "run_times": {"this_property": ["HSE06 single point, 4 runs: from 11 s (22 atoms, 2×2×2 k-mesh) to 55 s (65 atoms, 1 k-point, charged cell) on 16 vCPUs (AMD EPYC), summing to 2.6 min.", "r²SCAN single point, 5 runs: from 8 s (22 atoms, 2×2×2 k-mesh) to 28 s (65 atoms, 1 k-point, charged cell) on 4 vCPUs (AMD EPYC), summing to 1.7 min.", "The learned potential PET-MAD, relaxations and nudged elastic bands for a vacancy's hops, then single points of the smaller cell in PET-OMat (65 atoms, at least 3 paths, minima and saddles relaxed again with 197 atoms): 89 min on 16 vCPUs (AMD EPYC).", "The learned potential PET-MAD, finite-difference Hessian to precondition DFT's steps, 2 runs (65 atoms): 39 to 44 s each on 4 vCPUs (Intel Xeon).", "Together these used 25 vCPU-hours."]}}